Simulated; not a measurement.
{"formula": "Ba3Sr3Ag4", "space_group": "Amm2", "property": "orbital make-up of the electronic states", "method": {"name": "r²SCAN, with Löwdin's projections of the states", "program": "our DFT code", "known_error": "In our tests on 61 crystals, our DFT code and VASP agreed within 0.05 eV on a centre and 1 point on a share nine times in ten, but another choice of orbitals often changes a share by 10 to 60% of itself, and typically moves a centre by 0.1 eV, or by 0.3 for an early metal's d and 0.7 for a metal's p."}, "notes": ["Our DFT code projects the states on free atoms' orbitals, made orthogonal by Löwdin's method, and our own script averages over energy, so counts and shares are approximate.", "A shell's centre is the mean energy of the middle 80% of its filled states, over all its element's atoms, and its marks are the means around their 10% and 90% points. Its count includes its share of the bonds, so a formally empty shell has one too.", "Energies are from the Fermi level, and states are counted down to −12 eV, or −17 for Ba 5p. A shell may have gaps between its marks, so its centre is a mean and needn't be a level. Weight in a distant band can pull a mark far out, and the centre too.", "Densities of states are of both spins, and are converged to about 5%, except beside narrow peaks and in dips. Those at the Fermi level are averaged over about 0.1 eV, so beside a steep edge they take in its tail.", "The rest of the states lies in shells that aren't named, such as most elements' outer s, or in no orbital, as between the atoms. Most metals' empty p shells aren't projected on, so their neighbours' counts and shares take in part of that weight.", "The empty d shells of Ba and Sr are projected on for the shares, and not for the counts.", "The d shells of Ba and Sr are wide enough to take in part of the neighbours' states, so their weight at the Fermi level can be too high.", "These states are calculated without spin–orbit coupling, which would split Ba 5p."], "values": {"filled_shells": {"Ba 5p": {"electrons_per_atom": 6.0, "centre_eV": -14.43, "lower_mark_eV": -14.5, "upper_mark_eV": -14.3}, "Ag 4d": {"electrons_per_atom": 9.9, "centre_eV": -4.94, "lower_mark_eV": -5.3, "upper_mark_eV": -4.6}}, "states_at_the_fermi_level_per_eV_per_atom": 0.69, "mean_states_per_eV_per_atom_in_ranges_from_the_fermi_level": {"−1.5 to 0 eV": 0.51, "−0.3 to 0 eV": 0.67, "0 to 0.3 eV": 0.67, "0 to 1.5 eV": 1.18}, "shares_at_the_fermi_level_percent": {"Ba 5d": 35, "Sr 4d": 31, "Ag 4d": 1, "the rest": 32}, "states_at_the_fermi_level_per_eV_per_atom_of_its_element": {"Ba 5d": 0.82, "Sr 4d": 0.72, "Ag 4d": 0.024}}, "structure": {"cell": {"a": 4.814, "b": 12.487, "c": 12.499}, "sites": [["Ba", "2a", 0, 0, 0], ["Ba", "4d", 0, 0.1683, 0.3364], ["Sr", "2a", 0, 0, 0.666], ["Sr", "4e", 0.5, 0.2473, 0.5868], ["Ag", "2b", 0.5, 0, 0.2173], ["Ag", "2b", 0.5, 0, 0.4597], ["Ag", "4e", 0.5, 0.1168, 0.8301]], "relaxed_in": "r²SCAN", "starting_structure": "a calculated one from the Alexandria database"}, "ground_state": {"method": "r²SCAN", "program": "our DFT code", "energy_above_hull_meV_per_atom": 11, "magnetic_order": "none"}, "notes_on_the_results": {"notes": ["Within 1.5 eV of the Fermi level the density of states, per eV and atom and averaged over about 0.1 eV, is highest (1.95) at +0.85 eV. It stays above half of that from +0.33 to +1.13 eV. Within 1.5 eV of the Fermi level it is lowest (0.25) at −0.70 eV."]}, "run_times": {"this_property": ["Our DFT code, r²SCAN single point with density of states, 2 runs (10 atoms, 128 k-points, 896-point k-mesh for the density of states): 75 to 80 s each on 16 vCPUs (AMD EPYC).", "Of these, the runs added for the analysis of the shells (methods run: r²SCAN) used 21 vCPU-minutes.", "Of these, the runs added for the analysis of the Fermi level (methods run: r²SCAN) used 20 vCPU-minutes.", "A calculation may also rest on runs that weren't added for it."]}}